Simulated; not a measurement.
{"material": "amorphous SiO₂/largely crystalline HfO₂ with an oxide layer of 75% Pr and 25% Sr", "family": "dipole layers between amorphous silica and largely crystalline hafnia", "design": {"dopant": "Sr", "codopant": "Pr", "share": 75}, "added_cations_1e14_per_cm2": {"Pr": 5.44, "Sr": 1.81}, "method": "Learned potentials made this structure. NEP89 quenched the two films, and PET-MAD relaxed them, and then, with every mass set to 25 u, melted the middle of the stack at 5000 K, held it at 3200 K for 4.5 ps, cooled it to 1400 K in 9 ps and then to 100 K, and relaxed it. r²SCAN in our DFT code at 500 eV (PAW, Γ point, dipole correction) then relaxed it for up to 12 steps, towards 0.12 eV/Å. Atoms tagged 0 stayed where the potentials put them, and those tagged 2 moved as one body. The undoped stacks' and crystalline oxides' values were calculated beforehand in our DFT code, with the same PAW files. A threshold shift is the vacuum step of a blank, which is the same stack with a layer of HfO₂, less this stack's. The learned potential is poor for open 4f shells, so it melted La in place of Pr, and only the DFT relaxation tells the two apart. There Pr is trivalent, with its 4f electrons held in the core, so their levels are left out of the gap.", "check_against_measurements": "This method missed its check: for six elements, differences between mean shifts were 0.32 V off, where 0.25 was allowed and predicting no change gives 0.44. That supports a large change's direction, and not its size. The other quantities are unchecked. No measured shift was compared for Pr. Measured with Sr alone, in other stacks: the most negative of five caps of unknown dose (Kirsch et al., Applied Physics Letters, 2008), whose shifts were 0.25 to 0.6 V in size (Sivasubramani et al., VLSI Symposium 2007).", "limits": "There is no silicon channel, gate metal or fixed charge, and the layer was put at the interface by hand. The potentials have no explicit long-range electrostatics. PET-MAD's energies favour large dipoles more than r²SCAN's do, so it probably exaggerates differences between layers. The slab's free faces can set its gap. The melt's height is fixed by an assumed volume for each oxide, which the added thickness mostly repeats.", "note": "This is one small glass. Its step scatters from glass to glass by 0.6 to 1.2 V, depending on the layer, so only the mean of many is a prediction. A state's shares are as our DFT code divides it among the atoms, and another division would give other shares.", "caution": "Some of these results are doubtful; see the notes after them.", "zero_of_the_shifts": "The blank only adds HfO₂ to HfO₂, which should shift nothing, yet its vacuum step lies 0.26 ± 0.05 V from that of the stack with no layer, for an unknown cause. So the zero of these shifts is unsure by about that much, and those from the blank were mostly more negative than the measured ones.", "threshold_shift_of_all_cells_V": {"mean": -0.801, "standard_error": 0.067, "cells": 128, "mean_from_the_stack_with_no_layer": -0.536}, "r2SCAN": {"vacuum_step_hafnia_less_silica_eV": -1.635, "slab_gap_eV": 3.828, "highest_filled_state_shares": {"O": 0.94, "Si": 0.01, "Hf": 0.0, "Pr": 0.04, "Sr": 0.01}, "lowest_empty_state_shares": {"O": 0.4, "Si": 0.0, "Hf": 0.59, "Pr": 0.0, "Sr": 0.0}, "threshold_shift_V": 0.086, "largest_force_left_eV_per_angstrom": 0.077, "dopants": {"Pr": {"effective_coordination_number": 5.13, "oxygen_bond_angstrom": 2.394, "share_of_its_oxygens_on_Si": 0.38, "share_of_its_oxygens_on_Hf": 0.48}, "Sr": {"effective_coordination_number": 6.02, "oxygen_bond_angstrom": 2.576, "share_of_its_oxygens_on_Si": 0.5, "share_of_its_oxygens_on_Hf": 0.36}}, "Si_O_Si_bridges": 44, "oxygens_on_one_Si": 8, "O_O_bonds": 0}, "structure_from_the_learned_potentials": {"cell_angstrom": [10.5, 10.5, 30.0], "elements": "O O Si O O O O O O O Si O O O Si Si O O Si Si O O Si Si O O Si O Si Si O Si Si Si Si Si O Si Si O Si O Si O O O O O Si O O O O O O Si O O O O O O O Si O O Si O O O O O Hf O O Hf O O O O O Hf Hf Hf O Hf O O O O Hf O O O Hf O O Hf Hf O O O O O O O Hf O O O Hf Hf Hf O O O O O O O O Hf O O O Hf Hf Hf O Hf O Hf O O Hf O O O O Hf Hf Hf O O O O Pr Sr O Pr O O O O Pr O Pr O Pr Pr O O Sr", "tags": "0101110100101101000010010111110001110000000001010000111101111101111110002112122122111122222122111122112112122111211221212211211212222112112212211111111111111111111", "positions_angstrom": [[8.918, 8.432, 8.631], [2.906, 1.06, 12.231], [9.775, 1.052, 7.397], [7.77, 10.023, 10.383], [9.983, 8.552, 11.141], [5.463, 0.701, 11.257], [4.837, 8.443, 8.228], [8.26, 6.852, 13.607], [6.283, 1.078, 8.844], [0.777, 1.049, 6.81], [5.529, 9.459, 13.714], [5.702, 6.305, 5.8], [0.613, 0.468, 11.322], [4.985, 6.541, 10.214], [7.134, 6.383, 6.672], [1.306, 0.959, 12.727], [3.78, 4.45, 5.545], [2.109, 9.531, 5.685], [1.842, 8.138, 6.526], [5.511, 2.351, 8.199], [6.828, 8.925, 12.871], [2.535, 3.349, 7.499], [4.111, 5.93, 6.196], [8.019, 3.73, 10.695], [6.579, 3.515, 7.976], [1.056, 10.377, 13.855], [0.542, 1.46, 10.057], [4.022, 4.813, 11.896], [7.274, 7.435, 12.467], [8.674, 8.645, 10.236], [4.159, 5.885, 7.82], [8.142, 3.76, 7.698], [2.794, 3.078, 9.068], [0.107, 3.575, 12.042], [2.516, 5.232, 11.316], [9.057, 6.965, 15.066], [8.94, 2.442, 7.097], [2.239, 0.499, 6.383], [9.228, 8.556, 7.04], [8.087, 7.658, 6.27], [5.133, 6.892, 8.663], [8.111, 5.044, 6.673], [3.501, 2.99, 6.234], [4.367, 2.756, 9.268], [4.866, 2.257, 6.724], [0.162, 2.924, 10.579], [2.849, 6.98, 5.877], [6.605, 4.509, 10.941], [3.508, 9.333, 8.558], [3.264, 0.193, 7.664], [6.653, 6.576, 8.215], [2.259, 8.384, 8.095], [7.72, 7.448, 10.915], [2.345, 6.803, 11.363], [9.052, 4.109, 11.962], [4.009, 0.031, 11.523], [0.204, 7.961, 6.583], [2.386, 4.383, 9.93], [7.672, 2.14, 10.808], [4.235, 9.4, 12.684], [5.839, 0.396, 14.346], [0.562, 2.399, 13.116], [8.663, 4.085, 9.209], [6.826, 0.819, 10.358], [3.488, 9.785, 10.146], [0.133, 6.996, 14.685], [5.406, 5.504, 11.383], [2.007, 1.722, 9.454], [8.637, 8.387, 15.765], [9.102, 10.183, 6.788], [2.8, 1.732, 5.452], [9.939, 0.973, 9.017], [10.312, 7.973, 24.121], [6.937, 7.525, 18.869], [8.605, 2.583, 20.593], [6.812, 2.725, 24.124], [4.85, 7.852, 20.196], [1.565, 4.018, 24.496], [3.312, 1.25, 22.734], [1.474, 5.104, 20.856], [10.31, 9.224, 22.538], [3.312, 2.723, 24.122], [5.094, 1.104, 19.074], [10.29, 8.976, 20.401], [3.309, 10.206, 18.919], [8.533, 6.377, 19.332], [8.562, 1.579, 24.548], [3.312, 6.5, 22.736], [6.813, 6.5, 22.736], [8.56, 9.268, 24.496], [8.562, 5.387, 23.023], [4.982, 0.739, 17.062], [10.313, 6.502, 22.732], [1.561, 1.577, 24.546], [1.576, 1.067, 18.978], [1.762, 0.79, 16.996], [10.345, 2.349, 18.755], [10.365, 3.667, 20.424], [3.312, 7.974, 24.123], [5.062, 1.577, 24.547], [1.528, 10.355, 20.859], [6.883, 4.996, 18.842], [10.311, 1.251, 22.735], [5.122, 10.344, 20.843], [8.556, 10.338, 20.811], [5.063, 6.827, 24.548], [5.215, 6.256, 18.985], [6.811, 9.223, 22.539], [10.311, 3.974, 22.541], [1.624, 2.582, 20.508], [6.822, 8.963, 20.373], [8.59, 1.126, 19.079], [6.813, 7.972, 24.123], [10.331, 10.274, 18.861], [10.212, 4.984, 18.78], [5.058, 4.018, 24.496], [8.558, 4.02, 24.498], [3.275, 5.28, 18.968], [6.812, 1.25, 22.736], [5.01, 2.591, 20.593], [8.564, 6.827, 24.548], [5.062, 0.137, 23.023], [6.89, 10.228, 18.797], [6.808, 2.251, 18.871], [3.312, 3.974, 22.538], [3.321, 3.768, 20.368], [6.789, 3.654, 20.412], [1.561, 0.138, 23.02], [5.12, 5.104, 20.845], [5.062, 5.388, 23.023], [5.061, 9.268, 24.496], [8.56, 0.139, 23.023], [6.812, 3.972, 22.54], [8.538, 7.823, 20.785], [3.283, 9.076, 20.527], [1.56, 9.268, 24.494], [3.382, 2.384, 18.656], [8.578, 5.105, 20.893], [3.312, 9.222, 22.538], [10.312, 2.724, 24.124], [1.388, 6.321, 19.048], [1.561, 5.388, 23.023], [1.561, 6.827, 24.548], [8.662, 1.239, 16.992], [1.695, 7.832, 20.358], [1.318, 3.877, 16.254], [7.065, 10.274, 16.23], [6.02, 5.969, 15.298], [5.433, 8.453, 15.004], [2.31, 5.902, 15.49], [4.748, 6.862, 17.176], [1.256, 4.7, 12.289], [8.595, 5.654, 15.936], [2.529, 8.151, 14.912], [9.775, 3.521, 16.726], [4.106, 4.423, 15.467], [1.113, 8.189, 12.675], [1.957, 7.269, 17.423], [3.357, 2.433, 16.184], [3.7, 8.904, 16.615], [10.148, 7.53, 18.893], [5.993, 6.391, 12.63], [0.372, 9.386, 16.183]]}, "structure_after_r2SCAN": {"cell_angstrom": [10.5, 10.5, 30.0], "elements": "O O Si O O O O O O O Si O O O Si Si O O Si Si O O Si Si O O Si O Si Si O Si Si Si Si Si O Si Si O Si O Si O O O O O Si O O O O O O Si O O O O O O O Si O O Si O O O O O Hf O O Hf O O O O O Hf Hf Hf O Hf O O O O Hf O O O Hf O O Hf Hf O O O O O O O Hf O O O Hf Hf Hf O O O O O O O O Hf O O O Hf Hf Hf O Hf O Hf O O Hf O O O O Hf Hf Hf O O O O Pr Sr O Pr O O O O Pr O Pr O Pr Pr O O Sr", "tags": "0101110100101101000010010111110001110000000001010000111101111101111110002112122122111122222122111122112112122111211221212211211212222112112212211111111111111111111", "positions_angstrom": [[8.918, 8.432, 8.631], [2.908, 1.038, 12.225], [9.775, 1.052, 7.397], [7.734, 9.988, 10.358], [9.934, 8.561, 11.181], [5.452, 0.72, 11.225], [4.837, 8.443, 8.228], [8.252, 6.776, 13.552], [6.283, 1.078, 8.844], [0.777, 1.049, 6.81], [5.586, 9.472, 13.543], [5.702, 6.305, 5.8], [0.621, 0.434, 11.269], [4.986, 6.523, 10.205], [7.134, 6.383, 6.672], [1.298, 0.888, 12.675], [3.78, 4.45, 5.545], [2.109, 9.531, 5.685], [1.842, 8.138, 6.526], [5.511, 2.351, 8.199], [6.884, 8.887, 12.751], [2.535, 3.349, 7.499], [4.111, 5.93, 6.196], [8.026, 3.703, 10.693], [6.579, 3.515, 7.976], [1.058, 10.279, 13.771], [0.556, 1.452, 10.035], [4.014, 4.775, 11.862], [7.293, 7.379, 12.387], [8.668, 8.627, 10.232], [4.159, 5.885, 7.82], [8.142, 3.76, 7.698], [2.794, 3.078, 9.068], [0.121, 3.539, 12.024], [2.513, 5.216, 11.288], [9.03, 6.977, 15.008], [8.94, 2.442, 7.097], [2.239, 0.499, 6.383], [9.228, 8.556, 7.04], [8.087, 7.658, 6.27], [5.133, 6.892, 8.663], [8.111, 5.044, 6.673], [3.501, 2.99, 6.234], [4.367, 2.756, 9.268], [4.866, 2.257, 6.724], [0.162, 2.914, 10.557], [2.849, 6.98, 5.877], [6.604, 4.468, 10.946], [3.508, 9.333, 8.558], [3.264, 0.193, 7.664], [6.653, 6.576, 8.215], [2.259, 8.384, 8.095], [7.734, 7.373, 10.841], [2.343, 6.779, 11.289], [9.058, 4.065, 11.976], [4.01, 0.035, 11.48], [0.204, 7.961, 6.583], [2.365, 4.381, 9.904], [7.697, 2.111, 10.808], [4.263, 9.359, 12.582], [5.891, 0.454, 14.063], [0.573, 2.339, 13.075], [8.663, 4.085, 9.209], [6.83, 0.806, 10.348], [3.466, 9.801, 10.122], [0.112, 6.963, 14.686], [5.396, 5.467, 11.356], [2.02, 1.716, 9.444], [8.581, 8.419, 15.628], [9.102, 10.183, 6.788], [2.8, 1.732, 5.452], [9.939, 0.973, 9.017], [10.2, 7.99, 23.714], [6.779, 7.54, 18.446], [8.51, 2.632, 20.204], [6.699, 2.743, 23.716], [4.719, 7.867, 19.813], [1.452, 4.036, 24.088], [3.199, 1.267, 22.326], [1.372, 5.137, 20.482], [10.198, 9.242, 22.13], [3.2, 2.741, 23.714], [4.984, 1.127, 18.716], [10.142, 9.007, 20.011], [3.232, 10.228, 18.559], [8.404, 6.394, 18.842], [8.45, 1.597, 24.14], [3.199, 6.518, 22.328], [6.701, 6.517, 22.328], [8.448, 9.286, 24.088], [8.45, 5.405, 22.615], [4.907, 0.734, 16.709], [10.2, 6.52, 22.324], [1.448, 1.595, 24.138], [1.496, 1.091, 18.606], [1.719, 0.731, 16.661], [10.276, 2.377, 18.406], [10.271, 3.707, 20.034], [3.2, 7.991, 23.715], [4.949, 1.595, 24.14], [1.422, 10.394, 20.45], [6.726, 5.011, 18.425], [10.199, 1.269, 22.328], [5.015, 10.356, 20.45], [8.449, 10.366, 20.425], [4.95, 6.845, 24.14], [5.072, 6.273, 18.609], [6.699, 9.241, 22.132], [10.199, 3.992, 22.134], [1.532, 2.618, 20.144], [6.696, 8.971, 19.962], [8.503, 1.189, 18.714], [6.701, 7.99, 23.715], [10.22, 10.303, 18.471], [10.151, 5.016, 18.398], [4.945, 4.036, 24.089], [8.446, 4.037, 24.09], [3.108, 5.297, 18.541], [6.7, 1.268, 22.328], [4.894, 2.62, 20.217], [8.452, 6.845, 24.14], [4.949, 0.155, 22.615], [6.819, 10.25, 18.407], [6.699, 2.266, 18.525], [3.199, 3.991, 22.13], [3.209, 3.781, 19.957], [6.68, 3.69, 20.007], [1.448, 0.156, 22.613], [4.981, 5.13, 20.434], [4.949, 5.406, 22.616], [4.949, 9.285, 24.088], [8.448, 0.156, 22.615], [6.699, 3.99, 22.132], [8.404, 7.84, 20.325], [3.142, 9.068, 20.134], [1.448, 9.286, 24.086], [3.285, 2.398, 18.275], [8.453, 5.154, 20.452], [3.2, 9.24, 22.131], [10.2, 2.741, 23.716], [1.267, 6.408, 18.776], [1.449, 5.406, 22.616], [1.448, 6.845, 24.14], [8.591, 1.412, 16.643], [1.51, 7.857, 20.136], [1.374, 3.823, 15.938], [7.068, 10.328, 15.939], [6.049, 5.955, 15.142], [5.514, 8.55, 14.891], [2.5, 5.884, 15.598], [4.548, 6.85, 16.807], [1.262, 4.671, 12.264], [8.545, 5.727, 15.97], [2.58, 7.994, 14.629], [9.758, 3.566, 16.401], [4.222, 4.387, 15.288], [1.107, 8.057, 12.696], [1.98, 7.55, 17.337], [3.316, 2.384, 15.793], [3.661, 9.02, 16.299], [10.039, 7.571, 18.486], [5.986, 6.373, 12.586], [0.33, 9.283, 16.104]]}, "notes_on_the_results": {"known_limit": "Where our DFT code holds a lanthanide's 4f shell in the core, it uses pslibrary's PAW files with an added f projector. That projector was set by agreement with VASP, so a repeat in VASP isn't wholly independent. "}, "run_times": ["melt and quench of 2 cells with the learned potential PET-MAD, 64 runs (163 atoms): 2,326 to 5,967 s each on 4 vCPUs (AMD EPYC, Intel Xeon).", "r²SCAN relaxation in our DFT code, 128 runs (163 atoms): 181 to 1,067 s each on 16 vCPUs (AMD EPYC, Intel Xeon).", "HSE06 single point in our DFT code, 4 runs (163 atoms): 485 to 1,467 s each on 16 vCPUs (AMD EPYC, Intel Xeon)."]}